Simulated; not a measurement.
{"formula": "ScCo2RuB", "space_group": "P4/mmm", "property": "magnetic ground state among collinear orders", "method": {"name": "r²SCAN", "program": "dft", "known_error": "On metals of V to Ni other than oxides and halides in our tests, it told rightly whether a magnet has a net moment or is an antiferromagnet in 82 of 96, made strong magnets' net moments 14% too large on average, and gave moments to 13 of 22 that have no magnetic order. Its competing phases and elements may have used any of our builds. Put on one zero, their energies agreed within 0.13 meV per atom in nine of ten, but about one magnetic run in fifty ended in another state."}, "notes": ["The moments are spins alone, and a site's is that within a sphere whose radius is about 0.4 of its atom's shortest bond.", "Moments that are too large can reverse the polarisation's sign, as they do in iron.", "r²SCAN puts the magnetic metals Cr, Fe and Co too low in energy beside many of their compounds, so one that has been made can seem unstable, most of all where that element is among its competing phases.", "In our tests r²SCAN made most magnetic metals' net moments too large, a few by over half. A weak moment can be several times too large, and even a large one may not be real."], "caution": "Some of these results are doubtful; see the notes after them.", "values": {"magnetic_order": "ferromagnetic", "kind_of_order_is_decided_in_this_method": true, "net_moment_μB_per_formula_unit": 1.88, "magnetisation_T": 0.36, "site_moments_μB": {"Sc": -0.17, "Co": 1.17, "Ru": 0.07, "B": -0.07}, "spin_polarisation_at_fermi_level_percent": -70, "list_of_orders": [{"order": "parallel spins", "energy_meV_per_magnetic_atom": 0}, {"order": "spins opposed in none of the Co–Co pairs at 2.75 Å, none at 3.88 Å and all at 4.08 Å", "energy_meV_per_magnetic_atom": 7.1}, {"order": "spins opposed in all of the Co–Co pairs at 2.75 Å, none at 3.88 Å and all at 4.08 Å", "energy_meV_per_magnetic_atom": 23}, {"order": "spins opposed in 1/4 of the Co–Co pairs at 2.75 Å, half at 3.88 Å and none at 4.08 Å", "energy_meV_per_magnetic_atom": 47}]}, "structure": {"cell": {"a": 3.884, "c": 4.08}, "sites": [["Sc", "1a", 0, 0, 0], ["Co", "2e", 0, 0.5, 0.5], ["Ru", "1c", 0.5, 0.5, 0], ["B", "1d", 0.5, 0.5, 0.5]], "relaxed_in": "r²SCAN", "starting_structure": "a calculated one from the Alexandria database"}, "ground_state": {"method": "r²SCAN", "program": "dft", "energy_above_hull_meV_per_atom": 100}, "notes_on_the_results": {"notes": ["By their coarse meshes of k-points, the list's energies can be several meV off.", "The polarisation is averaged over about 0.1 eV, and is negative since it favours the minority spin.", "This is the lowest state found from ten collinear starts. The list's distances and energies, per Co, are from rougher runs with fewer k-points, on the structure relaxed from parallel spins. With the two compared states relaxed and with the full k-points, the best other state lies 6.5 meV per Co higher. The list leaves out further states, from +52 up."]}}